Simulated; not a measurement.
{"formula": "CuMgScSe3", "space_group": "Cmcm", "property": "band gap under pressure", "method": {"name": "r²SCAN, from cells of slightly less and more volume with the shape and atoms relaxed, at 0 K", "program": "dft", "known_error": "In our tests of r²SCAN on nine mostly stiff crystals without moments, the gap's dE/d ln V was on average 1.0 eV from the measured one and its dE/dP 7 meV per GPa, though a soft crystal's error per GPa can be many times that."}, "notes": ["The remaining notes are on the crystal's structure and ground state.", "r²SCAN puts Cu's and Ag's filled d levels too high, so such a compound's gap is typically 0.6 to 1.1 eV too narrow, and can close."], "caution": "Some of these results are doubtful; see the notes after them.", "structure": {"cell": {"a": 3.745, "b": 12.621, "c": 10.273}, "sites": [["Cu", "4c", 0, 0.48, 0.25], ["Mg", "4c", 0, 0.7694, 0.25], ["Sc", "4a", 0, 0, 0], ["Se", "4c", 0, 0.103, 0.25], ["Se", "8f", 0, 0.3584, 0.0719]], "relaxed_in": "r²SCAN", "starting_structure": "a calculated one from the Open Quantum Materials Database"}, "values": {"gap_slope_with_pressure_meV_per_GPa": -6.7, "gap_slope_with_log_volume_eV": 0.4, "least_direct_gap_slope_with_log_volume_eV": 0.0, "hydrostatic_bulk_modulus_GPa": 60.2}, "ground_state": {"method": "r²SCAN", "program": "dft", "energy_above_hull_meV_per_atom": 109, "band_gap_eV": 0.9, "magnetic_order": "none"}, "notes_on_the_results": {"notes": ["With 2% less and more volume (steps of 0.02 in ln V), and the shape and atoms relaxed, the pressure changes by +1.26 and −1.14 GPa, which is a bulk modulus of 60.2 GPa. Each 1% of volume changes a by 0.26%, b by 0.32% and c by 0.43%.", "The r²SCAN gap changes by −9 meV when squeezed and by +7 meV when stretched, so dE/d ln V is 0.40 eV and dE/dP is −6.7 meV per GPa.", "The least direct gap changes by 0 meV when squeezed and by 0 meV when stretched, so its dE/d ln V is 0.00 eV and its dE/dP is −0.1 meV per GPa.", "A slope of under 1 eV in the volume is within the method's error, so even its sign is unsure."]}, "run_times": {"this_property": ["r²SCAN relaxation in a fixed cell, 6 runs (12 atoms, 180 k-points): from 10 s (1 step) to 20 s (5 steps) on 16 vCPUs, summing to 95 s.", "r²SCAN single point with band energies, 3 runs (12 atoms, 96 k-points, bands at 28 k-points): 17 to 20 s each on 4 vCPUs (Intel Xeon), summing to 56 s.", "Together these used 29 vCPU-minutes."]}}